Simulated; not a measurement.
{"formula": "C4H10CoKN2O7", "space_group": "P2/c", "property": "band gap", "method": {"name": "HSE06, without phonons or spin–orbit coupling, but for the values that name the coupling", "program": "dft", "known_error": "In our tests on eight compounds of Cr, Fe, Co or Ni without moments, HSE06's gap was always wider than the measured one, by 0.5 to 2.3 eV, about as much as it lay above plain r²SCAN's."}, "notes": ["If this gap lies between the filled and the empty d levels of Co, HSE06 may overstate it, since in pyrite it sets such levels over 1 eV farther apart than GW does (Zhang and Jiang, 2021, Front. Chem. 9, 747972).", "Coordinates of k are in the reciprocal axes of the conventional cell."], "caution": "The crystal's structure or ground state is in some doubt; see the notes after the results.", "values": {"band_gap_eV": 5.22, "gap_type": "direct", "valence_top_at": "zone-boundary point k = (0, 0.5, 0)", "conduction_bottom_at": "zone-boundary point k = (0, 0.5, 0)", "least_direct_gap_eV": 5.22, "band_gap_with_spin_orbit_eV": 5.2}, "structure": {"cell": {"a": 8.133, "b": 7.329, "c": 9.657, "beta": 124.13}, "sites": [["K", "2e", 0, 0.1784, 0.25], ["Co", "2f", 0.5, 0.0081, 0.25], ["C", "4g", 0.2052, 0.1524, 0.6248], ["C", "4g", 0.4809, 0.3757, 0.1638], ["O", "2e", 0, 0.5296, 0.25], ["O", "4g", 0.0426, 0.2332, 0.5528], ["O", "4g", 0.2666, 0.0348, 0.7472], ["O", "4g", 0.3328, 0.1707, 0.5844], ["N", "4g", 0.3814, 0.2005, 0.0835], ["H", "4g", 0.0157, 0.3893, 0.6782], ["H", "4g", 0.2326, 0.2085, 0.035], ["H", "4g", 0.3915, 0.1696, -0.0146], ["H", "4g", 0.3905, 0.4925, 0.0898], ["H", "4g", 0.3786, 0.3809, 0.3266]], "relaxed_in": "r²SCAN+U+rVV10 (U = 2.3 eV on Co)", "starting_structure": "a measured one from the Crystallography Open Database"}, "ground_state": {"method": "r²SCAN+U+rVV10", "program": "dft", "energy_above_hull_meV_per_atom": 80, "band_gap_eV": 3.87, "magnetic_order": "none"}, "notes_on_the_results": {"notes": ["The gap with spin–orbit coupling is HSE06's, less the 0.02 eV that the coupling takes from the gap in r²SCAN on this structure.", "The remaining notes are on the crystal's structure and ground state.", "The lowest calculated mixture of competing phases rests on the fitted energy of Co, with which that metal's compounds are usually off by 0.1 eV for each of its atoms, and seldom by over 0.3. Alloys and other metal-rich compounds of Co are left out in r²SCAN+U+rVV10, and one of them might lower the mixture."]}, "run_times": {"this_property": ["HSE06 single point with band energies (50 atoms, 18 k-points, bands at 6 k-points): 20 s on 16 vCPUs (AMD EPYC).", "r²SCAN single point, 2 runs (50 atoms): 13 s (24 k-points) and 27 s (90 k-points) on 16 vCPUs (Intel Xeon).", "r²SCAN single point with band energies, 3 runs (50 atoms, 24 k-points): from 12 s (bands at 17 k-points) to 39 s (bands at 77 k-points) on 16 vCPUs (Intel Xeon), summing to 64 s.", "r²SCAN+SOC single point with band energies (50 atoms, 24 k-points, with a search for the band edges over many further k-points): 33 s on 16 vCPUs (Intel Xeon).", "Together these used 42 vCPU-minutes.", "Of these, the runs added for a hybrid functional (methods run: HSE06) used 5.3 vCPU-minutes.", "Of these, the runs added for a study of the band edges with spin–orbit coupling (methods run: r²SCAN, r²SCAN+SOC) used 37 vCPU-minutes.", "A calculation may also rest on runs that weren't added for it."]}}